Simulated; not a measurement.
{"formula": "KTaO3", "space_group": "Pm-3m", "property": "the band gap in LAK, TASK, mTASK or HLE17, semilocal stand-ins for a hybrid", "method": {"name": "a meta-GGA made for gaps, starting from the crystal as relaxed in r²SCAN", "program": "VASP 6.6.1", "settings": {"functional": "LAK"}, "run_in": "LAK", "in_general": "Each meta-GGA is self-consistent on the ground state's structure and magnetic order, without spin–orbit coupling. In our tests against measured gaps, mean errors for s–p semiconductors and wide-gap insulators were: TASK +0.1 and −0.5 eV, mTASK +0.4 and +0.5, LAK −0.2 and −2.4, HLE17 −0.3 and −1.7, and r²SCAN −0.6 and −2.5. All were low for oxides with empty d shells, and TASK averaged −0.7 in oxides and fluorides. VASP gives the levels, and our own scripts find the band edges. Any check in GPAW calls Libxc through a wrapper of our own for LAK and HLE17, and makes some of its PAW files afresh."}, "values": {"band_gap_in_LAK_in_eV": 2.86, "excess_of_the_least_direct_gap_over_the_band_gap_in_LAK_in_eV": 0.68}, "structure": {"cell": {"a": 3.99}, "sites": [["K", "1a", 0, 0, 0], ["Ta", "1b", 0.5, 0.5, 0.5], ["O", "3c", 0, 0.5, 0.5]], "relaxed_in": "r²SCAN", "starting_structure": "a measured one from the Crystallography Open Database"}, "notes_on_the_results": {"notes": ["Band gap in LAK, by VASP, on the structure that r²SCAN gave: 2.86 eV, indirect, from R to Γ. The least direct gap is 3.54 eV, at Γ.", "Band gap in r²SCAN itself, by our DFT code in the ground state: 2.62 eV, indirect, from R to Γ."]}, "run_times": {"this_calculation": ["VASP, LAK ground state and band-edge search (5 atoms, 128 k-points): 43 s on 16 vCPUs (AMD EPYC)."]}}